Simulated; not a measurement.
{"material": "Lu₃Si₅ on Ga₂AsSb(110)", "family": "semiconductors under one contact", "design": {"semiconductor": "Ga2AsSb", "face": "(110)", "contact": "Lu3Si5"}, "name": "Lu₃Si₅ on Ga₂AsSb(110)", "semiconductor": "Ga2AsSb", "semiconductor_face": "(110)", "contact": "Lu3Si5", "contact_structure": "AlB₂ type with ordered vacancies", "contact_space_group": "P-62m", "spin": "none, so any magnetic order is left out", "terminating_element": null, "segregated_element": null, "method": "Periodic cells of alternating semiconductor and contact, each with two interfaces and its own orientation of the contact, which takes the strain. The learned potential PET-MAD chose each cell's endings and arrangement. Our DFT code then relaxed all but the semiconductor's middle in r²SCAN (PAW, 480 eV). A barrier joins r²SCAN's Fermi level to the bulk's HSE06 band edges through the electrostatic potential in that middle, with spin–orbit coupling in the valence edge. It and the interface energy are means of the cell's two interfaces. The interface energy is against the bulk semiconductor and the strained contact, whose strain energy is the learned potential's, at the chemical potentials given, which are in the middle of any range that is left free, and against the pure element for any added atoms. That with no reservoir has each cell at the potentials that favour it least, of those that the two crystals allow with the difference between the two mixed elements held as given. A relaxation has settled once its forces are under 0.12 eV/Å and the next step promises under 0.03 eV, or once they are under 0.35 eV/Å and two steps have gained under 0.03 eV.", "check_against_measurements": {"summary": "The calculated electron barriers were compared with 84 published values, for cleanly laid metals and a few silicides on 16 semiconductors, and their difference between two semiconductors under one contact was 0.42 eV off (root mean square), or 0.38 eV without two partly finished cases. Diamond, SiC, GaN and ZnO were then set aside, as their barriers had been 0.6 to 1.2 eV off in separate checks of changing the contact, and on the other eleven it was 0.30 eV off, against 0.58 eV for predicting none, with barriers that were 0.16 eV too low on average, and nearly 0.4 eV on ZnS, ZnTe and CdTe. The difference between two contacts on one III–V crystal was worse than predicting none, and so was that between two nitrides or other such compounds on Si or Ge. On Ge, counting a later comparison, six of the seven contacts that were calculated under 0.35 eV measure 0.49 to 0.60. The ordered alloys, InAs, GaSb, AlSb, AlP, BP, BAs, BeTe, CdSe, the polar faces of CdS, compound contacts on any of these but Si and Ge, hole barriers, interface energies and the effect of changing the face are unchecked.", "properties": {"electron barrier": {"bar": "missed, with an error in a change of 0.42 eV, against a bar of 0.40 and 1.50 for predicting no change, once two partly finished cases are counted", "least_change_taken_as_resolved": "0.45 eV"}}, "failed": {"a barrier's change between two contacts on one III–V crystal": "an error in a change of 0.22 eV, against a bar of 0.40 and 0.17 for predicting no change", "a barrier's change between two nitrides or other such compounds on Si or Ge": "an error in a change of 0.36 eV, against a bar of 0.40 and 0.26 for predicting no change"}}, "known_limit": "Where our DFT code holds a lanthanide's 4f shell in the core, it uses pslibrary's PAW files with an added f projector. That projector was set by agreement with VASP, so a repeat in VASP isn't wholly independent.", "notes": ["arsenic's chemical potential is against its layers as r²SCAN relaxed them, which lie much further apart than in grey arsenic", "the 4f electrons of Lu are held in the core, as for a trivalent atom", "every interface is clean and at 0 K; the search lets the outer 3 to 4 Å of each crystal mix, which for a reactive metal can take up most or all of the contact, as that may be only 11 Å thick", "the search is short and can miss the lowest arrangement, and the barriers have no image lowering or band bending", "the k-mesh is shifted to leave out the zone's centre, so states at a band's very edge aren't sampled; a negative barrier means that the Fermi level lies in the band, and its size is rough", "VASP supplied the band edges' small steps from the k-mesh to the true extrema, and the spin–orbit shift", "the two mixed elements' chemical potentials differ as the energies of formation of GaAs and GaSb do, or as nearly as the contact allows", "Ga₂AsSb is an ordered crystal, which stands for the alloy with equal parts", "a parent compound's calculated gap is 0.2 to 0.4 eV too narrow, so this crystal's is probably narrower than the real alloy's"], "caution": "Some of these results are doubtful; see the notes after them.", "electron_barrier_eV": -0.03, "hole_barrier_eV": 0.44, "hse06_band_gap_eV": 0.41, "interface_energy_J_per_m2": -0.03, "interface_energy_with_no_reservoir_J_per_m2": 0.6, "values_are": "means over the cells", "cells_without_a_result": 0, "barrier_standard_error_eV": 0.17, "barrier_standard_error_is": "from the difference between a cell's two interfaces", "chemical_potentials_against_the_elements_eV": {"Ga": -0.2, "As": -0.63, "Sb": -0.2, "Lu": -0.87, "Si": -0.52}, "cells": [{"contact_face": "(11-20)", "contact_strains_percent": [5.8, 2.9], "area_angstrom2": 98.6, "formula": "As24Ga44Lu32Sb24Si40", "electron_barrier_eV": -0.03, "hole_barrier_eV": 0.44, "interface_energy_J_per_m2": -0.03, "rough_electron_barriers_at_the_semiconductors_upper_and_lower_faces_from_the_field_in_its_middle_eV": [-0.2, 0.15], "k_mesh": [4, 2, 1], "largest_force_eV_per_angstrom": 0.081, "relaxation_settled": true, "thickest_mixed_layer_angstrom": 0.1, "contact_atoms": 72, "contact_atoms_over_3.6_angstrom_from_the_semiconductors": 48, "structure_from_the_learned_potential": {"lattice_angstrom": [[8.351, 0.0, 0.0], [0.0, 11.811, 0.0], [-0.006, -4.435, 38.777]], "species": ["Lu", "Lu", "Lu", "Lu", "Si", "Si", "Si", "Si", "Si", "Si", "Si", "Si", "Si", "Si", "Lu", "Lu", "Lu", "Lu", "Lu", "Lu", "Sb", "Sb", "Sb", "Sb", "As", "As", "Ga", "Ga", "As", "As", "Ga", "Ga", "Ga", "Ga", "Ga", "Ga", "Sb", "Sb", "Sb", "Sb", "As", "Ga", "As", "Ga", "As", "Ga", "As", "Ga", "Ga", "Sb", "Ga", "Sb", "Ga", "Sb", "Ga", "Sb", "As", "Ga", "As", "Ga", "As", "Ga", "As", "Ga", "Ga", "Sb", "Ga", "Sb", "Ga", "Sb", "Ga", "Sb", "As", "Ga", "As", "Ga", "As", "Ga", "As", "Ga", "Ga", "Sb", "Ga", "Sb", "Ga", "Sb", "Ga", "Sb", "As", "As", "As", "As", "Ga", "Ga", "Ga", "Ga", "Ga", "Ga", "Ga", "Ga", "Sb", "Sb", "Sb", "Sb", "As", "As", "As", "As", "Ga", "Ga", "Lu", "Lu", "Ga", "Ga", "Lu", "Lu", "Lu", "Lu", "Lu", "Lu", "Si", "Si", "Si", "Si", "Si", "Si", "Si", "Si", "Si", "Si", "Lu", "Lu", "Lu", "Lu", "Lu", "Lu", "Si", "Si", "Si", "Si", "Si", "Si", "Si", "Si", "Si", "Si", "Lu", "Lu", "Lu", "Lu", "Lu", "Lu", "Si", "Si", "Si", "Si", "Si", "Si", "Si", "Si", "Si", "Si", "Lu", "Lu"], "cartesian_positions_angstrom": [[8.351, 0.596, -15.498], [4.175, 0.596, -15.499], [8.349, 4.681, -15.488], [4.173, 4.681, -15.489], [2.088, 2.685, -14.933], [6.263, 2.685, -14.932], [2.089, 6.751, -14.296], [6.265, 6.751, -14.296], [2.09, 10.175, -14.207], [6.265, 10.174, -14.207], [2.089, 0.712, -13.51], [6.264, 0.711, -13.51], [2.086, 4.513, -13.302], [6.262, 4.513, -13.302], [8.35, 2.65, -12.551], [4.174, 2.65, -12.549], [4.177, 6.313, -12.249], [8.353, 6.313, -12.249], [4.174, 10.619, -12.117], [8.35, 10.618, -12.117], [2.086, 8.348, -11.56], [6.262, 8.348, -11.56], [2.086, 0.896, -10.953], [6.263, 0.896, -10.953], [4.182, 4.618, -9.736], [8.358, 4.619, -9.735], [2.094, 3.245, -9.511], [6.27, 3.245, -9.511], [-0.0, 10.366, -9.192], [4.176, 10.367, -9.192], [2.087, 9.072, -9.07], [6.263, 9.072, -9.07], [4.176, 5.714, -7.37], [8.352, 5.714, -7.37], [4.179, 11.809, -7.256], [8.355, 11.809, -7.256], [2.091, 1.598, -7.374], [6.267, 1.598, -7.374], [6.264, 7.262, -7.254], [2.089, 7.262, -7.254], [0.0, 10.334, -5.22], [6.264, 8.96, -5.22], [0.0, 4.429, -5.22], [6.264, 3.055, -5.22], [4.176, 10.334, -5.22], [2.088, 8.96, -5.22], [4.176, 4.429, -5.22], [2.088, 3.055, -5.22], [0.0, 11.708, -3.132], [6.264, 7.381, -3.132], [0.0, 5.803, -3.132], [6.264, 1.476, -3.132], [4.176, 11.708, -3.132], [2.088, 7.381, -3.132], [4.176, 5.803, -3.132], [2.088, 1.476, -3.132], [0.0, 10.334, -1.044], [6.264, 8.96, -1.044], [0.0, 4.429, -1.044], [6.264, 3.055, -1.044], [4.176, 10.334, -1.044], [2.088, 8.96, -1.044], [4.176, 4.429, -1.044], [2.088, 3.055, -1.044], [0.0, 11.708, 1.044], [6.264, 7.381, 1.044], [0.0, 5.803, 1.044], [6.264, 1.476, 1.044], [4.176, 11.708, 1.044], [2.088, 7.381, 1.044], [4.176, 5.803, 1.044], [2.088, 1.476, 1.044], [0.0, 10.334, 3.132], [6.264, 8.96, 3.132], [0.0, 4.429, 3.132], [6.264, 3.055, 3.132], [4.176, 10.334, 3.132], [2.088, 8.96, 3.132], [4.176, 4.429, 3.132], [2.088, 3.055, 3.132], [0.0, 11.708, 5.22], [6.264, 7.381, 5.22], [0.0, 5.803, 5.22], [6.264, 1.476, 5.22], [4.176, 11.708, 5.22], [2.088, 7.381, 5.22], [4.176, 5.803, 5.22], [2.088, 1.476, 5.22], [8.349, 10.279, 7.266], [4.173, 10.279, 7.266], [-0.001, 4.452, 7.298], [4.175, 4.453, 7.298], [2.088, 3.119, 7.234], [6.263, 3.119, 7.234], [2.085, 8.902, 7.388], [6.261, 8.902, 7.388], [0.0, 11.739, 9.232], [4.176, 11.735, 9.235], [-0.005, 5.782, 9.391], [4.17, 5.784, 9.393], [6.262, 1.598, 9.371], [2.088, 1.598, 9.371], [6.26, 7.36, 9.564], [2.083, 7.36, 9.564], [0.003, 10.211, 11.294], [4.178, 10.205, 11.296], [8.339, 4.597, 11.544], [4.163, 4.597, 11.545], [2.076, 3.16, 11.841], [6.252, 3.16, 11.841], [6.263, 11.961, 11.896], [2.091, 11.962, 11.896], [6.29, 8.532, 12.02], [2.099, 8.533, 12.02], [4.168, 2.253, 13.865], [8.344, 2.252, 13.865], [8.345, 6.092, 13.935], [4.169, 6.091, 13.936], [8.347, 10.006, 14.135], [4.171, 10.007, 14.138], [6.26, 4.15, 14.638], [2.084, 4.15, 14.638], [2.085, 8.049, 14.575], [6.261, 8.05, 14.576], [6.261, 0.147, 14.693], [2.085, 0.147, 14.693], [6.254, 2.163, 15.93], [6.255, 6.076, 16.001], [2.079, 6.076, 16.0], [2.078, 2.163, 15.93], [8.343, 4.114, 16.923], [4.167, 4.114, 16.923], [8.342, 7.915, 16.937], [4.166, 7.914, 16.938], [8.341, 0.31, 16.938], [4.166, 0.311, 16.939], [2.08, 9.987, 17.424], [6.255, 9.987, 17.424], [2.083, 2.537, 18.266], [6.258, 2.537, 18.266], [2.08, 5.585, 18.352], [6.256, 5.585, 18.352], [2.08, 8.028, 18.97], [6.257, 8.028, 18.97], [2.08, 0.136, 18.956], [6.256, 0.136, 18.956], [8.343, 9.994, 19.928], [4.168, 9.994, 19.928], [8.344, 2.006, 20.133], [4.168, 2.006, 20.133], [8.342, 6.19, 20.174], [4.167, 6.19, 20.175], [2.083, 4.108, 20.768], [6.259, 4.108, 20.768], [2.083, 8.464, 21.337], [6.259, 8.463, 21.337], [2.082, 11.492, 21.34], [6.257, 11.492, 21.34], [2.08, 2.06, 22.131], [6.256, 2.06, 22.131], [2.08, 6.101, 22.206], [6.256, 6.101, 22.206], [8.343, 4.071, 23.158], [4.167, 4.071, 23.158]]}, "structure_relaxed_in_r2scan": {"lattice_angstrom": [[8.351, 0.0, 0.0], [0.0, 11.811, 0.0], [-0.009, -4.499, 38.842]], "species": ["Lu", "Lu", "Lu", "Lu", "Si", "Si", "Si", "Si", "Si", "Si", "Si", "Si", "Si", "Si", "Lu", "Lu", "Lu", "Lu", "Lu", "Lu", "Sb", "Sb", "Sb", "Sb", "As", "As", "Ga", "Ga", "As", "As", "Ga", "Ga", "Ga", "Ga", "Ga", "Ga", "Sb", "Sb", "Sb", "Sb", "As", "Ga", "As", "Ga", "As", "Ga", "As", "Ga", "Ga", "Sb", "Ga", "Sb", "Ga", "Sb", "Ga", "Sb", "As", "Ga", "As", "Ga", "As", "Ga", "As", "Ga", "Ga", "Sb", "Ga", "Sb", "Ga", "Sb", "Ga", "Sb", "As", "Ga", "As", "Ga", "As", "Ga", "As", "Ga", "Ga", "Sb", "Ga", "Sb", "Ga", "Sb", "Ga", "Sb", "As", "As", "As", "As", "Ga", "Ga", "Ga", "Ga", "Ga", "Ga", "Ga", "Ga", "Sb", "Sb", "Sb", "Sb", "As", "As", "As", "As", "Ga", "Ga", "Lu", "Lu", "Ga", "Ga", "Lu", "Lu", "Lu", "Lu", "Lu", "Lu", "Si", "Si", "Si", "Si", "Si", "Si", "Si", "Si", "Si", "Si", "Lu", "Lu", "Lu", "Lu", "Lu", "Lu", "Si", "Si", "Si", "Si", "Si", "Si", "Si", "Si", "Si", "Si", "Lu", "Lu", "Lu", "Lu", "Lu", "Lu", "Si", "Si", "Si", "Si", "Si", "Si", "Si", "Si", "Si", "Si", "Lu", "Lu"], "cartesian_positions_angstrom": [[8.356, 0.594, -15.537], [4.18, 0.594, -15.537], [8.356, 4.759, -15.516], [4.181, 4.759, -15.516], [2.093, 2.707, -14.948], [6.268, 2.707, -14.948], [2.092, 6.718, -14.342], [6.268, 6.718, -14.342], [2.092, 10.316, -14.307], [6.268, 10.317, -14.307], [2.092, 0.778, -13.536], [6.267, 0.778, -13.536], [2.092, 4.508, -13.293], [6.268, 4.508, -13.293], [8.356, 2.623, -12.61], [4.18, 2.623, -12.61], [4.18, 6.275, -12.214], [8.356, 6.275, -12.214], [4.18, 10.645, -12.143], [8.356, 10.645, -12.143], [2.092, 8.316, -11.607], [6.268, 8.316, -11.607], [2.093, 0.862, -10.964], [6.268, 0.862, -10.964], [4.181, 4.587, -9.719], [8.357, 4.587, -9.719], [2.093, 3.209, -9.477], [6.269, 3.209, -9.477], [0.003, 10.348, -9.202], [4.178, 10.348, -9.202], [2.09, 9.049, -9.083], [6.266, 9.049, -9.083], [4.178, 5.706, -7.368], [8.354, 5.706, -7.368], [4.179, 11.794, -7.266], [8.354, 11.794, -7.266], [2.091, 1.58, -7.352], [6.266, 1.58, -7.352], [6.266, 7.25, -7.25], [2.091, 7.25, -7.25], [0.0, 10.334, -5.22], [6.264, 8.96, -5.22], [0.0, 4.429, -5.22], [6.264, 3.055, -5.22], [4.176, 10.334, -5.22], [2.088, 8.96, -5.22], [4.176, 4.429, -5.22], [2.088, 3.055, -5.22], [0.0, 11.708, -3.132], [6.264, 7.381, -3.132], [0.0, 5.803, -3.132], [6.264, 1.476, -3.132], [4.176, 11.708, -3.132], [2.088, 7.381, -3.132], [4.176, 5.803, -3.132], [2.088, 1.476, -3.132], [0.0, 10.334, -1.044], [6.264, 8.96, -1.044], [0.0, 4.429, -1.044], [6.264, 3.055, -1.044], [4.176, 10.334, -1.044], [2.088, 8.96, -1.044], [4.176, 4.429, -1.044], [2.088, 3.055, -1.044], [0.0, 11.708, 1.044], [6.264, 7.381, 1.044], [0.0, 5.803, 1.044], [6.264, 1.476, 1.044], [4.176, 11.708, 1.044], [2.088, 7.381, 1.044], [4.176, 5.803, 1.044], [2.088, 1.476, 1.044], [0.0, 10.334, 3.132], [6.264, 8.96, 3.132], [0.0, 4.429, 3.132], [6.264, 3.055, 3.132], [4.176, 10.334, 3.132], [2.088, 8.96, 3.132], [4.176, 4.429, 3.132], [2.088, 3.055, 3.132], [0.0, 11.708, 5.22], [6.264, 7.381, 5.22], [0.0, 5.803, 5.22], [6.264, 1.476, 5.22], [4.176, 11.708, 5.22], [2.088, 7.381, 5.22], [4.176, 5.803, 5.22], [2.088, 1.476, 5.22], [8.353, 10.28, 7.256], [4.177, 10.279, 7.256], [0.001, 4.482, 7.307], [4.177, 4.484, 7.307], [2.089, 3.143, 7.223], [6.264, 3.143, 7.223], [2.088, 8.895, 7.402], [6.265, 8.895, 7.402], [0.003, 11.781, 9.188], [4.179, 11.776, 9.191], [-0.0, 5.794, 9.432], [4.175, 5.795, 9.433], [6.265, 1.61, 9.339], [2.091, 1.61, 9.339], [6.264, 7.381, 9.604], [2.088, 7.381, 9.604], [0.004, 10.259, 11.204], [4.18, 10.252, 11.206], [8.349, 4.527, 11.556], [4.173, 4.528, 11.556], [2.085, 3.075, 11.775], [6.26, 3.074, 11.775], [6.264, 11.94, 11.887], [2.091, 11.94, 11.887], [6.279, 8.634, 12.03], [2.092, 8.635, 12.029], [4.173, 2.258, 13.851], [8.349, 2.258, 13.851], [8.348, 6.099, 13.928], [4.172, 6.098, 13.928], [8.351, 10.021, 14.058], [4.175, 10.022, 14.06], [6.26, 4.178, 14.641], [2.084, 4.178, 14.641], [2.086, 8.039, 14.563], [6.261, 8.039, 14.564], [6.262, 0.12, 14.737], [2.086, 0.12, 14.737], [6.26, 2.164, 15.918], [6.258, 6.09, 16.016], [2.083, 6.09, 16.016], [2.084, 2.164, 15.918], [8.347, 4.109, 16.915], [4.171, 4.108, 16.916], [8.346, 7.864, 16.972], [4.17, 7.864, 16.972], [8.348, 0.36, 16.96], [4.172, 0.361, 16.96], [2.082, 9.967, 17.389], [6.258, 9.967, 17.389], [2.084, 2.454, 18.259], [6.26, 2.454, 18.259], [2.084, 5.622, 18.362], [6.259, 5.622, 18.362], [2.083, 8.002, 18.983], [6.258, 8.002, 18.983], [2.084, 0.104, 18.95], [6.26, 0.103, 18.95], [8.347, 9.963, 19.9], [4.172, 9.963, 19.9], [8.347, 1.938, 20.152], [4.172, 1.938, 20.152], [8.347, 6.224, 20.201], [4.172, 6.224, 20.201], [2.083, 4.076, 20.834], [6.259, 4.076, 20.834], [2.084, 8.457, 21.346], [6.259, 8.457, 21.346], [2.084, 11.498, 21.323], [6.259, 11.498, 21.323], [2.084, 2.02, 22.164], [6.26, 2.02, 22.164], [2.084, 6.094, 22.19], [6.26, 6.094, 22.19], [8.348, 4.029, 23.157], [4.172, 4.029, 23.157]]}}], "notes_on_the_results": {"notes": ["in cell 1 the two interfaces together are rich in the semiconductor's anions, as the search could choose among a face's endings and add atoms; a real contact with fewer to draw on could have another barrier", "at electron barriers under 0.19 eV the Fermi level is inside r²SCAN's own conduction band, whose electrons may hold the barrier up", "a negative interface energy may mean that the two crystals gain by reacting, or may come from where a free chemical potential was put in its range. The barrier is that of the arrangements found, and another search could give a different one", "the search could add or remove atoms at the chemical potentials given, as if from a reservoir, and the interface energy includes what that gained; had the two crystals been their only source, with pure elements left over or the alloy's proportions shifted, the same cells would give 0.60 J/m², or less if those elements reacted in turn"]}, "run_times": ["structure search with the learned potential PET-MAD (164 atoms): 684 s on 16 vCPUs (AMD EPYC).", "r²SCAN relaxation in our DFT code (164 atoms): 2,079 s on 16 vCPUs (AMD EPYC).", "r²SCAN single point in our DFT code (164 atoms): 413 s on 60 vCPUs (Intel Xeon)."]}